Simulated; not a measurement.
{"formula": "Pt3InGa2", "space_group": "P2_1/m", "property": "plasma frequency and Fermi velocity", "method": {"name": "r²SCAN", "program": "The DFT code and BoltzTraP2 26.3.1", "known_error": "In our tests on 28 metals, its plasma frequencies missed the measured ones by 13% in the median and were mostly too high, most of all in the magnets Fe and FeSn, at 1.7 and 2.6 times the measured."}, "notes": ["BoltzTraP2 interpolated the bands from 2034 irreducible k-points. The sums over the Fermi surface are at 300 K, without spin–orbit coupling. The plasma frequency is Drude's, unscreened. All electrons are taken to have one mean free path λ, which isn't calculated. Correlations that make electrons heavier are left out."], "values": {"plasma_frequency_eV": 5.23, "rms_fermi_velocity_1e5_m_per_s": 8.7, "resistivity_times_mean_free_path_1e-16_ohm_m2": 16.5, "lowest_plasma_frequency_eV": 3.73, "highest_plasma_frequency_eV": 6.35, "resistivity_times_mean_free_path_along_best_axis_1e-16_ohm_m2": 11.4, "resistivity_times_mean_free_path_along_worst_axis_1e-16_ohm_m2": 30.1}, "structure": {"cell": {"a": 6.819, "b": 4.009, "c": 7.956, "beta": 106.29}, "sites": [["Pt", "2e", 0.1109, 0.25, 0.1324], ["Pt", "2e", 0.2151, 0.25, 0.4961], ["Pt", "2e", 0.3456, 0.25, 0.8617], ["In", "2e", 0.5271, 0.25, 0.3332], ["Ga", "2e", 0.7287, 0.25, 0.9734], ["Ga", "2e", 0.965, 0.25, 0.6827]], "relaxed_in": "r²SCAN", "starting_structure": "a calculated one from the Alexandria database"}, "ground_state": {"method": "r²SCAN", "program": "dft", "energy_above_hull_meV_per_atom": 58, "magnetic_order": "none"}, "notes_on_the_results": {"notes": ["The plasma frequency is 6.35 eV along b, 5.26 at 5° from a and 3.73 at 5° from the normal to the ab plane, with a root mean square of 5.23. On their own k-mesh, these sums have 0.24 states per eV and atom at the Fermi level.", "The resistivity times λ is 11.4 × 10⁻¹⁶ Ω m² along b, 16.2 at 4° from a and 30.1 at 4° from the normal to the ab plane, with a harmonic mean of 16.5."]}, "run_times": {"this_property": ["r²SCAN single point with band energies, 8 runs (12 atoms, 210 k-points): from 14 s (bands at 100 k-points) to 49 s (bands at 736 k-points) on 16 vCPUs, summing to 3.6 min.", "BoltzTraP2, band interpolation and Boltzmann transport, 4 runs (12 atoms, 6 bands): from 7 s (100 irreducible k-points) to 24 s (2,034 irreducible k-points) on 4 vCPUs, summing to 48 s.", "Together these used 61 vCPU-minutes."]}}